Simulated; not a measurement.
{"film": "amorphous TiO₂", "guest": "K", "method": "Plane-wave PAW DFT in our DFT code, at Γ, in fixed periodic cells with one added atom of the guest. Many starts were proposed by a learned potential, and r²SCAN found every structure here, with a cutoff of 330 eV, coarse grids and a held total spin. Energies are single points at those structures, with a free spin and the program's search for lower electronic states, in r²SCAN, r²SCAN+rVV10 and PBEsol at 570 eV, and in HSE06 and DD-PBE0 at 510 eV. (The cutoffs are smooth, and the program's warnings quote their upper ends, 10% higher.) Another method may prefer another site, spin or path than r²SCAN's. DD-PBE0 is PBE0 with 1/ε∞ of exact exchange, here 0.18. A full shell with a wide gap was tested for a magnetic state only in r²SCAN. There is no spin–orbit coupling, and no thermal or zero-point term. A cell's highest filled and lowest empty Kohn–Sham levels are given where they lie at the guest, shifted for its images, which can put them outside the gap.", "cells": "The film is modelled by 6 periodic cells, with no surface, which were chosen from 8 for a low energy and a wide gap. First the learned potential PET-MAD-S 1.6 quenched them from the melt at a median rate of about 50 K/ps, with springs to keep hot anions from pairing. r²SCAN, in an earlier build of our DFT code, then aged each by keeping whichever of over 100 local disturbances lowered it, and r²SCAN+rVV10 relaxed it to zero stress. This record uses 3 of them.", "check_against_measurements": "We found no measured energy of solution or charge level to check these against. Ten ions' bonds in silica, two silicate glasses and As₂Se₃ were a mean of 3.7% from those in X-ray absorption, and mostly too long, which missed our mark of 3%. The measured ions have compensating charges nearby, which these lack, and six are in a glass of another composition.", "known_errors": "Cells scatter by a median 0.14 eV, and in 10 trials another seed's first search moved the stablest energy by a mean of 0.15 eV (each about 6% of a typical one), and at worst by 0.65 eV. In cells four times as large, 9 energies at charge +1 moved by a mean of 0.02 eV (about 1%), 16 at +2 by 0.10 eV (2%), and 10 at higher charges by 0.25 eV (5%), and at worst by 0.53 eV. About a tenth of charged sites have a potential that is centred away from the guest, and can be further off. VASP's r²SCAN, at the same structures, differed from 21 energies of solution by a mean of 0.04 eV (1.5%). A search twice as hard found a site over 0.1 eV lower for 16 of 81 charges, and ended that much higher for 3. Real films have rarer and deeper sites, and other defects, than a few small cells do, and their density may differ.", "film_alone": {"atoms_in_a_cell": {"O": 72, "Ti": 36}, "density_g_per_cm3": 3.83, "r²SCAN_permittivity_at_Γ_as_a_median_of_three_cells": {"static": 33.0, "optical": 5.44}, "gap_at_Γ_eV": {"r²SCAN": 3.01, "r²SCAN+rVV10": 3.01, "PBEsol": 2.63, "HSE06": 4.2, "DD-PBE0": 4.3}}, "definitions": "An energy of solution is that of moving one atom from its own crystal (bcc K, relaxed in each semilocal method on a dense mesh), or from the vacuum, to the lowest site found in a cell. Any electrons go to or from the middle of that method's gap. A real contact sets another Fermi level, and each eV higher adds the charge × 1 eV, so a negative energy needn't mean that the metal dissolves. A charge is the whole cell's, and needn't be the guest's oxidation state. Its images are corrected by Kumagai and Oba's scheme. Charges from 0 to +1 were tried. A learned potential relaxed over 100 starts in a cell, in its voids and its bonds, and at each charge r²SCAN relaxed the lowest few and some others. The guest replaces no atom, so a slow reaction with the film could end lower. A charge has values only if r²SCAN leaves no loose electron, hole or spin in the film in at least half of the cells, though the film's own bonds may take up or give a pair of electrons. A level under 0 or over the gap lies in a band. Two of the film's atoms count as bonded up to 0.33 Å over their covalent radii's sum, unless both are Si, Ge, B or P and they share two or more N, O or C neighbours. A bond is listed as broken or made only if their distance also changes by over 0.5 Å, and a metal's contacts with metals, Si or Ge aren't listed.", "stablest_charge_at_mid-gap": {"r²SCAN": "+1", "r²SCAN+rVV10": "+1", "PBEsol": "+1", "HSE06": "+1", "DD-PBE0": "+1"}, "its_mean_energy_of_solution_eV": {"from_its_crystal": {"r²SCAN": -3.35, "r²SCAN+rVV10": -3.6, "PBEsol": -3.13}, "from_the_free_atom": {"r²SCAN": -4.2, "r²SCAN+rVV10": -4.52, "PBEsol": -4.06, "HSE06": -4.01, "DD-PBE0": -3.9}}, "references'_moments_μB": {"the_free_atom": 1.0}, "methods_agree_on": {"the_sign_from_its_crystal": true, "the_sign_from_the_free_atom": true}, "by_charge": {"+1": {"mean_from_its_crystal_eV": {"r²SCAN": -3.35, "r²SCAN+rVV10": -3.6, "PBEsol": -3.13}, "mean_from_the_free_atom_eV": {"r²SCAN": -4.2, "r²SCAN+rVV10": -4.52, "PBEsol": -4.06, "HSE06": -4.01, "DD-PBE0": -3.9}, "r²SCAN_lowest_sites": {"cell 1": {"from_its_crystal_eV": -3.58, "charge_correction_in_that_eV": 0.12, "film's_bonds_changed": {"broken": {"Ti–O": 4}, "made": {"Ti–O": 5}}, "neighbours_Å": "O 2.45, O 2.56, O 2.61, O 2.73, O 2.90, O 2.94, O 3.00", "guest's_Bader_charge_e": 0.87, "cell's_moment_μB": 0, "atoms_within_3.6_Å_of_the_guest_xyz": "O -0.73 -0.49 -2.29; O 0.53 -1.46 2.04; O 1.96 1.70 -0.26; O 0.36 1.18 2.44; O -0.49 2.78 0.69; O -2.04 -0.94 1.90; O -2.87 0.87 0.15; O 2.86 -0.29 -1.66; Ti -0.28 -0.42 3.29; O 3.00 -0.46 1.51; O -1.59 2.43 -1.84; O 2.01 -2.83 0.07; Ti 2.17 -2.11 1.74; Ti -0.59 -2.19 -2.73; Ti 1.06 3.42 -0.02; Ti 3.12 1.32 1.22"}, "cell 2": {"from_its_crystal_eV": -3.65, "charge_correction_in_that_eV": 0.12, "film's_bonds_changed": "none", "neighbours_Å": "O 2.65, O 2.65, O 2.65, O 2.70, O 2.78, O 2.96, O 3.02", "guest's_Bader_charge_e": 0.87, "cell's_moment_μB": 0, "atoms_within_3.6_Å_of_the_guest_xyz": "O -0.71 -0.46 -2.50; O -1.16 -0.17 2.37; O 1.52 2.16 0.12; O -2.02 -1.75 -0.39; O 2.64 -0.65 -0.58; O -1.95 2.08 0.78; O 2.24 0.65 1.92; Ti 3.05 1.02 0.10; Ti -1.41 -2.13 -2.06; O -1.44 2.26 -2.01; O 0.35 -2.85 -1.78; Ti -1.88 1.44 2.49; O 1.38 -1.64 2.88; O -0.11 2.32 2.74"}, "cell 3": {"from_its_crystal_eV": -2.83, "charge_correction_in_that_eV": 0.06, "film's_bonds_changed": {"broken": {"Ti–O": 1}, "made": {"Ti–O": 1}}, "neighbours_Å": "O 2.42, O 2.56, O 2.61, O 2.66, O 2.71, O 2.86, O 2.96, O 3.03, O 3.12, O 3.22", "guest's_Bader_charge_e": 0.83, "cell's_moment_μB": 0, "atoms_within_3.6_Å_of_the_guest_xyz": "O -0.05 1.95 1.44; O -0.84 -2.32 -0.68; O -0.94 -0.43 -2.40; O 0.23 -2.02 1.71; O 1.86 -0.06 -1.97; O -2.09 1.90 -0.49; O -2.37 -0.97 1.49; O 2.66 -0.64 1.30; O 2.82 1.32 -0.08; Ti -1.41 -2.63 1.09; O 0.72 2.99 -0.96; Ti 3.18 -0.58 -0.58; Ti -0.66 3.22 0.24; Ti 0.74 -1.11 -3.04; O 2.33 -2.31 -0.52; Ti -2.21 1.06 -2.27; Ti 2.50 1.23 1.86; O 1.19 0.70 3.09; O -3.17 -0.50 -1.29; Ti 1.96 -2.48 1.42; Ti -2.21 -2.09 -1.78"}}}}, "charges_with_no_value": {"0": "In r²SCAN an electron lies in the film, away from the guest, in most or all of the cells."}, "run_times": ["the guest's starting places, by geometry alone, 3 runs: 7 s each on 4 vCPUs (AMD EPYC).", "relaxations with a learned potential, and not DFT, 12 runs (109 atoms): 5 to 27 s each on one shared H100.", "relaxations at each charge, in r²SCAN at the searches' cutoff, in our DFT code, 3 runs (109 atoms): 425 to 743 s each on 8 vCPUs (AMD EPYC, Intel Xeon).", "single points in r²SCAN, then r²SCAN+rVV10, then PBEsol, with the search for lower states, in our DFT code, 6 runs (108 to 109 atoms): 77 to 263 s each on 8 vCPUs (AMD EPYC, Intel Xeon).", "single points in HSE06, then DD-PBE0, with the search for lower states, in our DFT code, 4 runs (108 to 109 atoms): 14 to 15 s each on one H200.", "relaxations at each charge, in r²SCAN at the searches' cutoff, in our DFT code: 2 s on 4 vCPUs (AMD EPYC).", "relaxations of the film with the guest taken out, in r²SCAN at the searches' cutoff, in our DFT code, 3 runs (108 atoms): 39 to 71 s each on 4 vCPUs (AMD EPYC, Intel Xeon).", "single points in r²SCAN, with the search for lower states, in our DFT code, 2 runs (108 atoms): 61 to 78 s each on 8 vCPUs (AMD EPYC, Intel Xeon).", "single points in HSE06, then DD-PBE0, with the search for lower states, in our DFT code, 2 runs (109 atoms): 264 to 454 s each on 16 vCPUs (Intel Xeon, Intel Xeon 6975P-C).", "the free atom in r²SCAN, in our DFT code (1 atoms): 40 s on 8 vCPUs (AMD EPYC).", "the free atom in r²SCAN+rVV10, in our DFT code (1 atoms): 37 s on 8 vCPUs (AMD EPYC).", "the free atom in PBEsol, in our DFT code (1 atoms): 19 s on 8 vCPUs (AMD EPYC).", "the free atom in HSE06, in our DFT code (1 atoms): 25 s on 8 vCPUs (AMD EPYC).", "the free atom in DD-PBE0, in our DFT code (1 atoms): 39 s on 8 vCPUs (AMD EPYC).", "the guest's own crystal, relaxed in r²SCAN, in our DFT code (1 atoms): 12 s on 8 vCPUs (AMD EPYC).", "the guest's own crystal, relaxed in r²SCAN+rVV10, in our DFT code (1 atoms): 15 s on 8 vCPUs (AMD EPYC).", "the guest's own crystal, relaxed in PBEsol, in our DFT code (1 atoms): 11 s on 8 vCPUs (AMD EPYC)."]}